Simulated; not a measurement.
{"formula": "Ba2IrPtZn6", "space_group": "Fm-3m", "property": "plasma frequency and Fermi velocity", "method": {"name": "r²SCAN", "program": "The DFT code and BoltzTraP2 26.3.1", "known_error": "In our tests on 28 metals, its plasma frequencies missed the measured ones by 13% in the median and were mostly too high, most of all in the magnets Fe and FeSn, at 1.7 and 2.6 times the measured."}, "notes": ["BoltzTraP2 interpolated the bands from 104 irreducible k-points. The sums over the Fermi surface are at 300 K, without spin–orbit coupling. The plasma frequency is Drude's, unscreened. All electrons are taken to have one mean free path λ, which isn't calculated. Correlations that make electrons heavier are left out."], "structure": {"cell": {"a": 9.758}, "sites": [["Ba", "8c", 0.25, 0.25, 0.25], ["Ir", "4a", 0, 0, 0], ["Pt", "4b", 0.5, 0.5, 0.5], ["Zn", "24e", 0.2486, 0, 0]], "relaxed_in": "r²SCAN", "starting_structure": "a calculated one from the Alexandria database"}, "values": {"plasma_frequency_eV": 3.54, "rms_fermi_velocity_1e5_m_per_s": 7.33, "resistivity_times_mean_free_path_1e-16_ohm_m2": 31.2}, "ground_state": {"method": "r²SCAN", "program": "dft", "energy_above_hull_meV_per_atom": 0, "magnetic_order": "none"}, "notes_on_the_results": {"notes": ["On their own k-mesh, these sums have 0.21 states per eV and atom at the Fermi level."]}, "run_times": {"this_property": ["r²SCAN single point with band energies, 2 runs (10 atoms, 6×6×6 k-mesh): 14 s (bands at 20 k-points) and 19 s (bands at 45 k-points) on 4 vCPUs (AMD EPYC).", "r²SCAN single point with band energies, 3 runs (10 atoms, 6×6×6 k-mesh): from 13 s (bands at 104 k-points) to 27 s (bands at 320 k-points) on 16 vCPUs (AMD EPYC), summing to 63 s.", "BoltzTraP2, band interpolation and Boltzmann transport, 3 runs (10 atoms, 4 bands): from 7 s (45 irreducible k-points) to 9 s (104 irreducible k-points) on 4 vCPUs (AMD EPYC), summing to 25 s.", "Together these used 21 vCPU-minutes."]}}